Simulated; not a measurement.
{"formula": "MnFeCoSi", "space_group": "F-43m", "property": "band gap", "method": {"name": "HSE06, without phonons or spin–orbit coupling", "program": "dft"}, "notes": ["HSE06 exaggerates a metal's splitting of the spins, and can make a half-metal of one that really has no such gap, or no moments.", "The remaining notes are on the crystal's structure and ground state.", "r²SCAN puts the magnetic metals Cr, Fe and Co too low in energy beside many of their compounds, so one that has been made can seem unstable, most of all where that element is among its competing phases.", "r²SCAN can give a metal moments that are too large, or that the real one lacks, and can choose the wrong order."], "caution": "Some of these results are doubtful; see the notes after them.", "values": {"band_gap_eV": 0.0, "gap_of_one_spin_eV": 2.52}, "structure": {"cell": {"a": 5.563}, "sites": [["Mn", "4a", 0, 0, 0], ["Fe", "4c", 0.25, 0.25, 0.25], ["Co", "4d", 0.75, 0.75, 0.75], ["Si", "4b", 0.5, 0.5, 0.5]], "relaxed_in": "r²SCAN", "starting_structure": "a calculated one from the Materials Cloud three-dimensional crystals database, as copied in the data set Massive Atomic Diversity"}, "ground_state": {"method": "r²SCAN", "program": "dft", "energy_above_hull_meV_per_atom": 71, "band_gap_eV": 0.0, "magnetic_order": "ferromagnetic"}, "notes_on_the_results": {"notes": ["It is a half-metal in HSE06: the minority spin has a gap of 2.52 eV, with the Fermi level about 0.1 eV above the gap's lower edge.", "The moments change markedly in HSE06: one on Fe is 0.69 μB and has turned over, against 0.38 μB in r²SCAN.", "In r²SCAN it is a half-metal too."], "on_the_method": {"known_error": "In our tests HSE06 and r²SCAN disagreed on which magnets are half-metals, as on Co₂MnSi and Co₂FeSi, and we have no test of one spin's gap against measurement."}}, "run_times": {"this_property": ["HSE06 single point with band energies (4 atoms, 7×7×7 k-mesh, bands at 7 k-points, spin-polarised): 2.5 min on 16 vCPUs (AMD EPYC).", "HSE06 single point (4 atoms, 7×7×7 k-mesh, spin-polarised): 32 s on 16 vCPUs (AMD EPYC).", "Together these used 48 vCPU-minutes."]}}